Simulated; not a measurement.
{"formula": "La2CuAu2", "space_group": "C2/m", "property": "electric field gradients and quadrupole couplings", "method": {"name": "r²SCAN", "program": "dft", "known_error": "These runs use's own PAW data, which differ from the ground state's."}, "notes": ["The gradients are for atoms at rest. Vzz is the tensor's principal value of largest size. A coupling is the size of eQVzz/h, for the isotope's tabulated quadrupole moment Q (Stone, IAEA, INDC(NDS)-0833, 2021). A site's number counts its element's sites in the structure's order.", "Spin–orbit coupling is left out, which can move the gradients at and beside Au. In our tests it moved some heavy elements' by next to nothing, and Bi's in Bi₂Se₃ by over half."], "caution": "Some of these results are doubtful; see the notes after them.", "structure": {"cell": {"a": 11.109, "b": 4.291, "c": 11.619, "beta": 116.84}, "sites": [["La", "4i", 0.0385, 0, 0.3542], ["La", "4i", 0.1884, 0, 0.1117], ["Cu", "4i", 0.2781, 0, 0.6783], ["Au", "4i", 0.3574, 0, 0.4194], ["Au", "4i", 0.4749, 0, 0.1194]], "relaxed_in": "r²SCAN", "starting_structure": "a calculated one from the Alexandria database"}, "values": {"sites": {"La1": {"Vzz_1e21_V_per_m2": 2.16, "asymmetry": 0.3, "isotope": "139La", "quadrupole_coupling_size_MHz": 10.8, "highest_NQR_line_MHz": 2.28}, "La2": {"Vzz_1e21_V_per_m2": -5.16, "asymmetry": 0.98, "isotope": "139La", "quadrupole_coupling_size_MHz": 25.7, "highest_NQR_line_MHz": 4.94}, "Cu": {"Vzz_1e21_V_per_m2": 6.43, "asymmetry": 0.32, "isotope": "63Cu", "quadrupole_coupling_size_MHz": 34.2, "highest_NQR_line_MHz": 17.4}, "Au1": {"Vzz_1e21_V_per_m2": 27.6, "asymmetry": 0.4, "Vzz_axis": "at 85° to its shortest bond (to Cu)", "isotope": "197Au", "quadrupole_coupling_size_MHz": 365, "highest_NQR_line_MHz": 187}, "Au2": {"Vzz_1e21_V_per_m2": -20.3, "asymmetry": 0.26, "Vzz_axis": "at 19° to its shortest bond (to Cu)", "isotope": "197Au", "quadrupole_coupling_size_MHz": 268, "highest_NQR_line_MHz": 136}}}, "ground_state": {"method": "r²SCAN", "program": "dft", "energy_above_hull_meV_per_atom": 29, "magnetic_order": "none"}, "notes_on_the_results": {"notes": ["By Löwdin's projections in the DFT code, Au1's d orbitals hold 9.62 electrons, and dxy + dx²−y² − (dxz + dyz)/2 − dz² is 0.00, with z along the axis of Vzz; Au2's d orbitals hold 9.59 electrons, and dxy + dx²−y² − (dxz + dyz)/2 − dz² is 0.00, with z along the axis of Vzz. These counts move charge from anions to cations, so they compare only between sites with like neighbours, and to about 0.03 electron. A positive imbalance makes Vzz more positive, but uneven p orbitals, which aren't counted, often outweigh it.", "The gradient at Au1 and Au2 is less sure than the known error says. Those of linear gold(I) were 11 to 38% too small, and those of square-planar gold(III) up to 1.9 mm/s off, most of all where the measured one is near zero.", "At La1, La2 and Cu, a coarser mesh of k-points may change the gradient by up to a quarter, or by 0.04 × 10²¹ V/m² where it is small.", "Where the asymmetry is near 1, Vzz's sign and axis say little."]}, "run_times": {"this_property": ["r²SCAN single point with electric field gradients (10 atoms, 1,800 k-points): 68 s on 16 vCPUs (Intel Xeon).", "r²SCAN single point with electric field gradients on a coarser k-mesh as a check (10 atoms, 960 k-points): 80 s on 16 vCPUs (Intel Xeon).", "r²SCAN single point (10 atoms, 450 k-points): 29 s on 16 vCPUs (AMD EPYC).", "Together these used 47 vCPU-minutes."]}}